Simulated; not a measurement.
{"formula": "Ca(BF4)2", "space_group": "C2/c", "property": "elastic stiffness", "method": {"name": "r²SCAN, from the stresses under strains of about 1% with the atoms relaxed, at 0 K", "program": "dft", "known_error": "In our tests of r²SCAN on semiconductors and insulators without moments, the bulk modulus was typically 6% from the measured one (167 crystals), and the shear modulus 4%, mostly too high (57)."}, "notes": ["The constants are the independent ones, in Voigt's notation, with x along a and y in the plane of a and b.", "The remaining notes are on the crystal's structure and ground state.", "The gap of a halide in r²SCAN is typically 25 to 35% too narrow, by our tests."], "caution": "The crystal's structure or ground state is in some doubt; see the notes after the results.", "structure": {"cell": {"a": 11.176, "b": 7.269, "c": 10.229, "beta": 125.52}, "sites": [["Ca", "4e", 0, 0.144, 0.25], ["B", "8f", 0.1959, 0.0769, 0.6029], ["F", "8f", 0.1171, 0.2389, 0.5256], ["F", "8f", 0.145, 0.003, 0.1864], ["F", "8f", 0.1712, 0.0408, 0.981], ["F", "8f", 0.1545, 0.3829, 0.2894]], "relaxed_in": "r²SCAN", "starting_structure": "a calculated one from the Alexandria database"}, "values": {"bulk_modulus_GPa": null, "shear_modulus_GPa": null, "young_modulus_GPa": null, "poisson_ratio": null, "elastically_stable": null, "elastic_constants_GPa": {"C11": 37.1, "C12": 7.4, "C13": 6.6, "C22": 2.1, "C23": -1.5, "C33": 25.1, "C44": 1.7, "C55": 10.6, "C66": 13.5, "C15": -3.2, "C25": -1.3, "C35": -5.6, "C46": 0.6}, "density_g_per_cm3": 2.1}, "ground_state": {"method": "r²SCAN", "program": "dft", "energy_above_hull_meV_per_atom": 34, "magnetic_order": "none"}, "notes_on_the_results": {"notes": ["Hill's mean would give a bulk modulus of 5.1 GPa and a shear modulus of 4.6 GPa. Those may be far off, and don't count as results, since a strain in the proportions ε₁ = −0.2, ε₂ = 1, ε₃ = ε₅ = 0.1 costs too little to tell whether the crystal is mechanically stable.", "The remaining notes are on the crystal's structure and ground state.", "The crystal's relaxation moved far from the starting structure.", "The crystal lies 34 meV per atom above another structure of this formula, in space group Pbca."]}, "run_times": {"this_property": ["r²SCAN relaxation in a fixed cell for the elastic constants, 9 runs (22 atoms, 63 k-points): from 11 s (2 steps) to 49 s (5 steps) on 16 vCPUs (Intel Xeon), summing to 4.0 min."]}}